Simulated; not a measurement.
{"formula": "GaN", "space_group": "F-43m", "property": "point defect", "of": {"defect": "N on Ga's site"}, "method": {"name": "r²SCAN supercell at one k-point, searched from several starting structures in PBEsol, corrected for its size, and set against HSE06's band edges", "program": "VASP 6.6.1, with our DFT code for the band edges and the permittivity, and pydefect 0.10.1 for the correction", "known_error": "This sort of defect wasn't checked systematically, but donors' levels deeper than 0.1 eV were 0.4 eV from measured ones on average, and anion vacancies' 0.6 eV; formation energies were 0.5 eV off for Schottky and Frenkel pairs, nearly all in halides, and a like calculation of neutral oxygen vacancies was 0.8 eV off."}, "notes": ["N₂ is taken as no richer than at 1000 K and 1 bar, and all else is at 0 K.", "The remaining notes are on the crystal's structure and ground state.", "The gap in r²SCAN is typically 20 to 30% too narrow, by our tests."], "caution": "Some of these results are doubtful; see the notes after them.", "structure": {"cell": {"a": 4.498}, "sites": [["Ga", "4a", 0, 0, 0], ["N", "4c", 0.25, 0.25, 0.25]], "relaxed_in": "r²SCAN", "starting_structure": "a calculated one from the Open Quantum Materials Database"}, "values": {"host_band_gap_eV": 3.0, "stable_charges": null, "transition_levels": [{"charges": "+2/+1", "above_valence_band_eV": null, "below_conduction_band_eV": null}, {"charges": "+1/0", "above_valence_band_eV": 1.49, "below_conduction_band_eV": 1.51}, {"charges": "0/-1", "above_valence_band_eV": 2.43, "below_conduction_band_eV": 0.57}], "formation_energy_with_fermi_level_at_valence_band_top_eV": {"+2": null, "+1": 7.45, "0": 8.94, "-1": 11.37, "-2": 15.17}, "formation_energy_with_fermi_level_in_mid_gap_eV": 8.94, "growth_for_these_energies": {"favours_the_defect": "most", "chemical_potentials_from_elements_at_0_K_eV": {"N": -1.03, "Ga": -0.26}, "in_equilibrium_with": ["N₂ gas at 1000 K and 1 bar"]}, "opposite_growth": {"chemical_potentials_from_elements_at_0_K_eV": {"N": -1.29, "Ga": 0.0}, "in_equilibrium_with": ["elemental Ga"], "adds_to_formation_energy_eV": 0.53}, "unpaired_electrons": {"+2": 0, "+1": 1, "0": 0, "-1": 1}, "capture_of_a_carrier": {"charge_before": 1, "captures": "electron", "zero_phonon_line_eV": 1.51, "relaxation_energy_eV": 0.97, "mean_phonon_energy_meV": 44, "huang_rhys_factor": 22.1, "classical_barrier_to_nonradiative_capture_eV": 0.07, "emission_peak_if_radiative_eV": null, "emission_width_at_300_K_eV": null}}, "ground_state": {"method": "r²SCAN", "program": "our DFT code", "energy_above_hull_meV_per_atom": 7, "magnetic_order": "none"}, "repeats": [{"of": "the study of a defect", "report": ["Where the record gives no value, any figure that this repeat has for it isn't a value either.", "With r²SCAN, our DFT code recomputed the charge states that are stable or nearly so, on VASP's structures, with its own PAW files and elemental energies. The conditions of growth, the permittivity and HSE06's shift of the band edges weren't recomputed. Our DFT code's orbitals weren't examined, so VASP's runs decide which states count, and which of them move with a band edge. VASP's values are in brackets. Counting from the valence-band top, it has (+2/+1) at 0.34 eV (0.35 eV); (+1/0) at 1.47 eV (1.49 eV); (0/−1) at 2.43 eV (2.43 eV). The defect's formation energy in mid-gap is 9.01 eV (8.94 eV), and its emission peaks at 0.53 eV (0.54 eV). The band is 0.59 eV wide (0.59 eV) at 300 K, but that keeps the phonons' energy from VASP's forces. The light is that of the transition that was picked from VASP's levels, and its relaxation is 1.00 eV (0.97 eV).", "The repeat doesn't remove any doubt that the notes give."], "run_times": {"this_calculation": ["Our DFT code, r²SCAN single point, 6 runs (54 atoms, 1 k-point): from 10 s (charged cell) to 20 s (spin-polarised, charged cell) on 4 vCPUs (AMD EPYC), summing to 83 s.", "pydefect, finite-size charge corrections, 4 runs: 2 to 3 s each on 4 vCPUs (Intel Xeon), summing to 11 s.", "Our DFT code, r²SCAN single point with band energies (2 atoms, 9×9×9 k-mesh, bands at 26 k-points): 4 s on 4 vCPUs (AMD EPYC).", "Together these used 6.5 vCPU-minutes."]}}], "notes_on_the_results": {"notes": ["Charges from +2 to −2 were calculated, in a supercell of 54 atoms whose images lie 9.5 Å apart. There, at one mean-value k-point, away from Γ, VASP relaxed 15 defect structures with PBEsol, and then, with r²SCAN, the best at each charge that the defect held. A relaxation stops, often at its first step in the second functional, once it is predicted to gain under 4 meV more in the first or 8 meV in the second, and that gain is counted. One that runs out of steps may have up to 50 meV left. The size correction (after Kumagai and Oba) uses a static permittivity of 9.9.", "Aligned by the mean electrostatic potential, HSE06's valence-band top lies 0.56 eV below r²SCAN's, and its conduction-band bottom 0.29 eV above r²SCAN's, whose gap is 2.15 eV with the supercell's settings. Unless it is said below, a deep level stays put while those edges move, so its depth changes by that edge's shift.", "At a charge of +2, it has 4 N at 1.56 to 1.62 Å, where Ga had 4 N at 1.95 Å. At a charge of +1, with one unpaired electron and 69% of the atoms' spin on two N, it has 3 N at 1.49 Å, where Ga had 4 N at 1.95 Å, and lies 0.3 Å off the site. At a charge of 0, it has 2 N at 1.47 Å, where Ga had 4 N at 1.95 Å, and lies 0.3 Å off the site. At a charge of −1, with one unpaired electron and 63% of the atoms' spin on one N, it has 2 N at 1.47 Å, where Ga had 4 N at 1.95 Å, and lies 1.0 Å off the site.", "At a charge of +1 the defect can capture an electron from the conduction-band bottom, which frees 1.51 eV. The atoms then move, by 3.4 amu^½ Å in mass-weighted distance, and give 0.97 eV to phonons, so the emission peaks at 0.54 eV. Of that relaxation, 0.17 eV is the correction for the cell's size, mostly for the ions' polarisation beyond it. The motion and its forces are only those within the cell. By the forces that set off that motion, the phonons' mean energy is 44 meV, and so the Huang–Rhys factor is 22. That makes the band 0.49 eV wide at half its height in the cold, and 0.59 eV at 300 K. The two states' parabolas cross 0.07 eV up, which is the classical barrier to capture without light. Any error in HSE06's gap passes into these energies. Stiff modes rule the phonons' mean energy, so the Huang–Rhys factor is a lower bound. By these energies so much of what the capture frees goes to phonons that it would hardly give light, so its peak and width are only for information. In our tests in GaN, this method's emission peaks were 0.15 to 0.9 eV too low.", "A separate search, for the crystal's doping limits, found this defect lower, with a formation energy at the valence-band top of 6.77 eV at a charge of +2. So which charges are stable isn't settled, nor is any level or energy that this undercuts.", "These numbers aren't settled, and are only for information. The charges that came out stable are +2, +1, 0 and −1. With the Fermi level at the valence-band top, the formation energy came out at 7.10 eV at a charge of +2. Counted from the valence-band top, the runs put the level (+2/+1) at 0.35 eV.", "Only the nearest neighbours are listed, so longer bonds may be left out. HSE06 often makes so wide a gap too narrow, by a few tenths of an eV or, in the widest, by over 2 eV, so levels may lie further from one edge or both than is given, and one just inside the true gap may be missed. The edges' error also passes into the formation energies of charged states, and of those with a shallow or localised carrier.", "The remaining notes are on the crystal's structure and ground state.", "The crystal lies 7 meV per atom above another structure of this formula, one from the Materials Project in space group P6_3mc."]}, "run_times": {"this_property": ["Our DFT code, r²SCAN single point (2 atoms, 7×7×7 k-mesh): 3 s on 4 vCPUs (Intel Xeon 6975P-C).", "Our DFT code, HSE06 single point (2 atoms, 7×7×7 k-mesh): 2 s on 16 vCPUs (AMD EPYC).", "Our DFT code, r²SCAN single point with band energies (2 atoms, 9×9×9 k-mesh, bands at 4 k-points): 5 s on 4 vCPUs (AMD EPYC).", "Our DFT code, r²SCAN DFPT Γ-point phonons, permittivity and Born charges with their ground state (2 atoms, 9×9×9 k-mesh, 9×9×9 k-mesh for the density and further k-points of its own for the field's response): 14 s on 4 vCPUs (Intel Xeon Platinum 8124M).", "pydefect, finite-size charge corrections, 16 runs: 2 to 3 s each on 4 vCPUs, summing to 36 s.", "Its runs, timed or not, include those on the perfect crystal, and any on an element, but not those behind its hull of competing phases."]}}